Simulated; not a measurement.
{"formula": "La3RhZn", "space_group": "Fmmm", "property": "plasma frequency and Fermi velocity", "method": {"name": "r²SCAN", "program": "The DFT code and BoltzTraP2 26.3.1", "known_error": "In our tests on 28 metals, its plasma frequencies missed the measured ones by 13% in the median and were mostly too high, most of all in the magnets Fe and FeSn, at 1.7 and 2.6 times the measured."}, "notes": ["BoltzTraP2 interpolated the bands from 957 irreducible k-points. The sums over the Fermi surface are at 300 K, without spin–orbit coupling. The plasma frequency is Drude's, unscreened. All electrons are taken to have one mean free path λ, which isn't calculated. Correlations that make electrons heavier are left out.", "These are the figures of the magnetic order that is given, and can change much with that order."], "caution": "The crystal's structure or ground state is in some doubt; see the notes after the results.", "values": {"plasma_frequency_eV": 2.6, "rms_fermi_velocity_1e5_m_per_s": 2.97, "resistivity_times_mean_free_path_1e-16_ohm_m2": 23.3, "lowest_plasma_frequency_eV": 2.34, "highest_plasma_frequency_eV": 2.95, "resistivity_times_mean_free_path_along_best_axis_1e-16_ohm_m2": 18.5, "resistivity_times_mean_free_path_along_worst_axis_1e-16_ohm_m2": 27.7, "spin_polarisation_of_current_percent": -5}, "structure": {"cell": {"a": 6.663, "b": 9.656, "c": 16.564}, "sites": [["La", "8i", 0, 0, 0.2013], ["La", "16m", 0, 0.1932, 0.403], ["Rh", "8f", 0.25, 0.25, 0.25], ["Zn", "8g", 0.1846, 0, 0]], "relaxed_in": "r²SCAN", "starting_structure": "a calculated one from the Alexandria database"}, "ground_state": {"method": "r²SCAN", "program": "dft", "energy_above_hull_meV_per_atom": 47, "magnetic_order": "ferromagnetic", "kind_of_order_is_decided_in_this_method": false}, "notes_on_the_results": {"notes": ["The plasma frequency is 2.95 eV along a, 2.46 along b and 2.34 along c, with a root mean square of 2.60.", "The resistivity times λ is 18.5 × 10⁻¹⁶ Ω m² along a, 25.9 along b and 27.7 along c, with a harmonic mean of 23.3.", "The mean plasma frequency is 1.79 eV for the majority spin and 1.88 eV for the minority spin, which add in squares. In these sums the two spins have 0.42 and 0.36 states per eV and atom, with root-mean-square velocities of 2.79 and 3.16 × 10⁵ m/s. With one relaxation time, the current's spin polarisation is 5%, in favour of the minority spin.", "The remaining notes are on the crystal's structure and ground state.", "DFT often gives a metal weak moments that the real one lacks, so this one's may not be real."]}, "run_times": {"this_property": ["r²SCAN single point with band energies, 8 runs (10 atoms, 300 k-points, spin-polarised): from 42 s to 72 s (both of those: bands at 320 k-points) on 16 vCPUs (AMD EPYC), summing to 7.8 min.", "BoltzTraP2, band interpolation and Boltzmann transport, 4 runs (10 atoms, 14 bands): from 4 s (66 irreducible k-points) to 8 s (957 irreducible k-points) on 4 vCPUs (Intel Xeon), summing to 21 s.", "Together these used 2.1 vCPU-hours."]}}